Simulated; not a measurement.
{"formula": "AlGeF5", "space_group": "Immm", "property": "phonon spectrum", "method": {"name": "harmonic phonons by finite displacements in r²SCAN", "program": "Our DFT code for the forces and phonopy 4.13 for the interpolation, with our own scripts for the force constants and sums", "known_error": "In our tests of r²SCAN, 11 of 136 crystals with a measured structure had an imaginary mode, and in 7 crystals whose lowest mode was at 20i to 73i cm⁻¹, VASP's lay within 9 cm⁻¹ of it."}, "notes": ["The force constants are from frozen waves at 12 distinct wavevectors, on a superlattice that is at least 14 Å across.", "The LO–TO splitting is from Born charges and ε∞ found by perturbation theory in our DFT code with r²SCAN.", "The optical frequencies at Γ are without the shift of the longitudinal modes.", "The zone's boundary is listed only where a wave doubles the cell.", "The dispersion's lines are in the reciprocal axes of the conventional cell, and run from Γ up to the wave that doubles the primitive cell. A point with * is interpolated, which is least sure for the lowest branches, and can make a real mode imaginary. At ζ = 0 the longitudinal modes have their shift for that direction.", "A negative frequency is an imaginary one.", "Wavevectors q are in the reciprocal axes of the conventional cell.", "The remaining notes are on the crystal's structure and ground state.", "The gap of a halide in r²SCAN is typically 25 to 35% too narrow, by our tests."], "caution": "Some of these results are doubtful; see the notes after them.", "structure": {"cell": {"a": 3.664, "b": 6.493, "c": 7.826}, "sites": [["Al", "2a", 0, 0, 0], ["Ge", "2c", 0.5, 0.5, 0], ["F", "2b", 0, 0.5, 0.5], ["F", "4g", 0, 0.2807, 0], ["F", "4i", 0, 0, 0.2274]], "relaxed_in": "r²SCAN", "starting_structure": "a calculated one from the Alexandria database"}, "values": {"has_imaginary_modes": true, "most_imaginary_frequency_cm-1": -168, "most_imaginary_at": "q = (1/2, 0, 1/2)", "highest_frequency_cm-1": 751, "optical_frequencies_at_gamma_cm-1": [-132, -23, 133, 133, 140, 183, 194, 212, 254, 293, 303, 381, 387, 388, 507, 570, 571, 587], "highest_longitudinal_frequency_at_gamma_cm-1": 751, "frequencies_at_zone_boundary_cm-1": {"q = (1/2, 0, 1/2)": [-168, -33, 38, 77, 118, 130, 161, 198, 201, 279, 288, 298, 306, 325, 340, 368, 372, 526, 544, 618, 640], "q = (0, 0, 1)": [-153, -82, -30, 48, 79, 100, 114, 163, 191, 195, 224, 253, 273, 301, 402, 426, 482, 511, 574, 586, 587], "q = (0, 1/2, 1/2)": [-108, -43, 80, 106, 137, 150, 162, 180, 192, 194, 205, 222, 285, 315, 316, 384, 412, 543, 564, 587, 715], "q = (1/2, 1/2, 0)": [-86, -23, 70, 82, 82, 120, 130, 142, 149, 202, 282, 325, 344, 345, 347, 375, 468, 511, 541, 570, 623]}, "dispersion_cm-1": {"(ζ, 0, 0)": {"ζ = 0": [-23, 0, 0, 0, 133, 133, 140, 143, 183, 194, 212, 254, 293, 381, 387, 388, 431, 507, 570, 571, 657], "ζ = 1/4*": [21, 37, 57, 75, 99, 124, 157, 161, 180, 251, 259, 272, 290, 366, 368, 369, 435, 511, 532, 569, 659], "ζ = 1/2": [-168, 22, 54, 64, 83, 129, 133, 170, 215, 282, 286, 287, 322, 340, 340, 347, 461, 527, 552, 570, 625], "ζ = 3/4*": [-62, 73, 79, 86, 93, 104, 116, 150, 159, 198, 260, 272, 275, 378, 401, 402, 434, 508, 520, 578, 640], "ζ = 1": [-153, -82, -30, 48, 79, 100, 114, 163, 191, 195, 224, 253, 273, 301, 402, 426, 482, 511, 574, 586, 587]}, "(0, ζ, 0)": {"ζ = 0": [-132, -23, 0, 0, 0, 133, 140, 183, 194, 212, 216, 254, 293, 303, 381, 388, 388, 570, 571, 587, 666], "ζ = 1/4*": [-116, -42, 23, 35, 69, 133, 140, 185, 194, 199, 213, 238, 289, 308, 377, 389, 397, 567, 573, 587, 665], "ζ = 1/2": [-113, -64, 43, 82, 111, 127, 153, 161, 192, 193, 205, 217, 282, 316, 376, 405, 405, 561, 578, 587, 645], "ζ = 3/4*": [-144, -78, 61, 65, 71, 113, 134, 158, 192, 195, 222, 239, 275, 308, 399, 420, 425, 552, 583, 587, 596], "ζ = 1": [-153, -82, -30, 48, 79, 100, 114, 163, 191, 195, 224, 253, 273, 301, 402, 426, 482, 511, 574, 586, 587]}, "(0, 0, ζ)": {"ζ = 0": [-132, -23, 0, 0, 0, 133, 140, 183, 194, 210, 254, 271, 293, 303, 386, 387, 388, 507, 570, 587, 751], "ζ = 1/4*": [-134, -25, 18, 23, 86, 132, 143, 185, 194, 213, 254, 254, 290, 303, 373, 389, 401, 508, 561, 587, 745], "ζ = 1/2": [-141, -27, 34, 46, 114, 128, 151, 190, 193, 201, 226, 254, 282, 302, 390, 395, 412, 509, 543, 587, 716], "ζ = 3/4*": [-149, -29, 42, 44, 68, 120, 138, 159, 192, 194, 226, 253, 275, 301, 400, 420, 452, 510, 534, 587, 657], "ζ = 1": [-153, -82, -30, 48, 79, 100, 114, 163, 191, 195, 224, 253, 273, 301, 402, 426, 482, 511, 574, 586, 587]}}, "density_of_states": {"bin_width_cm-1": 40, "percent_of_modes": [2, 7, 8, 11, 9, 4, 5, 8, 6, 8, 4, 2, 3, 5, 3, 4, 3, 1, 0], "percent_imaginary": 7.8}, "mean_frequency_cm-1": null, "zero_point_energy_meV_per_atom": null, "vibrational_entropy_J_per_K_mol_atoms": null, "isochoric_heat_capacity_J_per_K_mol_atoms": null}, "ground_state": {"method": "r²SCAN", "program": "our DFT code", "energy_above_hull_meV_per_atom": 133, "magnetic_order": "none"}, "notes_on_the_results": {"notes": ["There are imaginary modes at 12 of the 12 wavevectors that were calculated. The lowest calculated mode is 168i cm⁻¹ at q = (1/2, 0, 1/2). It has 99% of its kinetic energy on F. F moves furthest. So the crystal would distort at 0 K, unless zero-point motion prevents it. Heat can make such a structure stable, which harmonic phonons can't show.", "The sums over the modes don't count as values, since they need every mode to be real. With every imaginary mode, which is 7.8% of all, taken as a real one of the same size, the sums over the zone give a mean frequency of 278 cm⁻¹, a zero-point energy of 51.7 meV per atom, and at 298 K an entropy of 27.1 and a heat capacity of 20.8 J/(K·mol of atoms)."]}, "run_times": {"this_property": ["Our DFT code, r²SCAN single point, 39 runs: from 13 s (7 atoms, 192 k-points) to 47 s (14 atoms, 96 k-points) on 4 vCPUs (Intel Xeon), summing to 21 min.", "Our DFT code, r²SCAN single point, 40 runs (28 atoms, 48 k-points): 10 to 28 s each on 16 vCPUs, summing to 12 min.", "Our DFT code, r²SCAN DFPT permittivity and Born charges with their ground state (7 atoms, 135 k-points, further k-points of its own for the field's response): 22 s on 4 vCPUs (Intel Xeon).", "phonopy, phonon spectrum and thermal properties from given force constants (7 atoms): 2 s on 4 vCPUs (AMD EPYC).", "phonopy, phonon density of states from given force constants (7 atoms): 2 s on 4 vCPUs (AMD EPYC).", "phonopy, phonon dispersion from given force constants (7 atoms): 1 s on 4 vCPUs (AMD EPYC).", "Together these used 4.6 vCPU-hours."]}}